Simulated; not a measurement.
{"material": "amorphous Ga₂₃Se₇₀Te₇", "nominal_atomic_percent": {"Ga": 23.0, "Se": 70.0, "Te": 7.0}, "how_its_cells_were_made": "A learned potential (a NEP) cooled 6 melts of about 100 atoms (starting temperature 1200 K) at 0.7 K/ps, under 0.3 GPa, and another, PET-MAD, annealed them. VASP, in r²SCAN+rVV10 without spin, then relaxed each glass's atoms and volume at 0 K. The melts were cooled under a load, which was chosen to bring six trial glasses near their measured densities. So fast a quench leaves more disorder than a real glass has, and the composition may really crystallise or unmix.", "cells": 6, "density": {"method": "The volume that VASP's r²SCAN+rVV10 gave after the learned potential's quench.", "known_error": "It was about 4% under the measured density in 32 chalcogenide glasses and films.", "g_per_cm3": 4.64}, "thermal_conductivity": {"method": "Calculated by the harmonic theory of Allen and Feldman, in r²SCAN+rVV10 without spin, by our plane-wave PAW DFT code. That relaxed each cell's atoms again at its volume, to 0.003 eV/Å, and found its force constants by perturbation theory, at 420 eV and Γ. They were interpolated to 4×4×4 wavevectors, with the long-ranged forces of the Born charges. Those forces are left out in cells 1, 2, 3, 5 and 6, where the filled and empty levels at that k-point, which may be a defect's, lie within 0.5 eV, and the levels there are smeared by 0.05 eV. A mode's diffusivity sums its couplings to the others by the heat flux, and we gave that sum's delta function a Gaussian's standard deviation of 0.36 to 0.41 meV, which is four spacings of the lower half of the modes. The modes have Bose–Einstein statistics, and the structure is frozen at every temperature. Anharmonicity, the long free paths of sound waves, any electrons' heat and a film's interfaces are left out.", "known_error": "It usually reads low, and it failed its check on changes. For about 35 chalcogenide glasses and films at room temperature, it gave a median of about 0.75 of the measured value, and 0.6 to 1.15 for eight in ten. Most bulk selenides read about 0.7, as did Ge₂Sb₂Te₅, the best-measured film, while one laboratory's films and two Te-rich glasses mostly read high. It followed the changes among bulk Ge–Ga–Se glasses, but among like tellurides it did worse than assuming none. Other temperatures are unchecked, and many such glasses soften or crystallise below 600 K.", "numerical_tests": "In tests on about ten chalcogenide cells, another k-point moved the value at 300 K by up to 4%, and the recommended 500 eV by about 1% at most. Leaving out the Born charges' forces lowered it by 2 to 6%. VASP's force constants, with our own sum, gave 7% more in one cell. Twice the atoms moved GeSe₂'s by −1 ± 3%.", "at_300_k_w_per_m_k": 0.155, "its_standard_error_over_the_cells": 0.004, "by_cell_at_300_k_w_per_m_k": {"1": 0.145, "2": 0.163, "3": 0.167, "4": 0.163, "5": 0.143, "6": 0.151}, "thermal_diffusivity_at_300_k_mm2_per_s": 0.113, "by_temperature_w_per_m_k": {"100 K": 0.14, "150 K": 0.149, "200 K": 0.152, "250 K": 0.154, "300 K": 0.155, "400 K": 0.156, "500 K": 0.157, "600 K": 0.157}}, "minimum_thermal_conductivity": {"method": "Cahill and Pohl's formula, for comparison, with the speeds of sound from Voigt's averages of VASP's r²SCAN+rVV10 elastic constants. For those a learned potential proposed how the ions follow a strain.", "known_error": "It reads high. For about 35 chalcogenides, the value at 300 K was a median 1.3 times the measured one, and 1.1 to 2.1 for eight in ten. Such cells' Young's moduli average about 14% under the measured ones, so the speeds are probably a little low.", "longitudinal_and_transverse_speeds_km_per_s": [2.49, 1.39], "at_300_k_w_per_m_k": 0.31, "at_high_temperature_w_per_m_k": 0.31}, "thermodynamics": {"method": "Our harmonic sums over the same r²SCAN+rVV10 modes of our DFT code, at constant volume.", "known_error": "They weren't checked against measurements. They leave out anharmonicity, expansion, the glass transition and the configurational entropy.", "heat_capacity_j_per_g_k": {"100 K": 0.218, "150 K": 0.259, "200 K": 0.279, "250 K": 0.29, "300 K": 0.296, "400 K": 0.302, "500 K": 0.305, "600 K": 0.307}, "vibrational_entropy_at_300_k_j_per_k_and_mole_of_atoms": 41.2, "zero_point_energy_mev_per_atom": 26.1}, "vibrations": {"method": "Our sums over the same harmonic r²SCAN+rVV10 modes and Allen–Feldman diffusivities of our DFT code, with the cells pooled. A participation ratio is 1 where all atoms share a mode's energy equally.", "known_error": "They weren't checked against measurements. In four cells of various glasses, VASP's wavenumbers agreed within about 5 cm⁻¹ (root mean square). So small a cell describes the lowest band poorly, and overstates a localised mode's participation ratio.", "columns": ["per cent of the modes", "their mean diffusivity in mm²/s", "per cent of the conductivity at 300 K", "their mean participation ratio at Γ", "per cent of the infrared intensity at Γ, by the Born charges of cell 4"], "by_wavenumber_per_cm": {"0 to 20": [2.1, 0.479, 9.3, 0.29, 1.6], "20 to 40": [7.9, 0.284, 20.9, 0.41, 2.1], "40 to 60": [10.4, 0.214, 20.7, 0.45, 2.6], "60 to 80": [11.5, 0.166, 17.6, 0.46, 3.9], "80 to 100": [10.7, 0.128, 12.5, 0.45, 4.8], "100 to 120": [8.5, 0.096, 7.4, 0.38, 6.5], "120 to 140": [4.9, 0.055, 2.5, 0.27, 4.4], "140 to 160": [2.2, 0.015, 0.3, 0.09, 3.4], "160 to 180": [5.0, 0.024, 1.0, 0.13, 7.7], "180 to 200": [6.2, 0.029, 1.5, 0.17, 4.2], "200 to 220": [5.8, 0.025, 1.2, 0.16, 7.3], "220 to 240": [6.5, 0.028, 1.5, 0.16, 10.7], "240 to 260": [7.4, 0.032, 2.0, 0.18, 22.0], "260 to 280": [6.6, 0.02, 1.1, 0.12, 8.2], "280 to 300": [3.3, 0.017, 0.4, 0.09, 9.2], "300 to 320": [0.7, 0.003, 0.0, 0.05, 0.9], "320 to 340": [0.1, 0.0, 0.0, 0.02, 0.4]}}, "run_times": ["r²SCAN+rVV10 relaxation, perturbation theory and Allen–Feldman sums in our DFT code, 5 runs (97 to 103 atoms): 2,609 to 3,977 s each on 16 vCPUs (AMD EPYC).", "r²SCAN+rVV10 relaxation, perturbation theory with a field and Allen–Feldman sums in our DFT code (103 atoms): 4,325 s on 16 vCPUs (AMD EPYC)."]}